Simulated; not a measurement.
{"formula": "Ba4FeRh2O9", "space_group": "P321", "property": "electric field gradients and quadrupole couplings", "method": {"name": "r²SCAN+U (U = 2.5 eV on Fe)", "program": "dft", "known_error": "In our tests on 74 crystals, none a known magnet or with a U, 83 quadrupole couplings lay typically 10% from the measured ones, but small ones can be far off, and in four salts with nearly degenerate d orbitals Fe's Mössbauer splittings were mostly 1.6 to 3 times too large."}, "notes": ["The gradients are for atoms at rest. Vzz is the tensor's principal value of largest size. A coupling is the size of eQVzz/h, for the isotope's tabulated quadrupole moment Q (Stone, IAEA, INDC(NDS)-0833, 2021). A site's number counts its element's sites in the structure's order.", "The gradients are those of the magnetic state, whose order, uneven filling of the orbitals or slight distortion can give a site a gradient or an asymmetry that the structure's symmetry forbids. Where it makes a site's atoms differ, the largest is given. An NQR line leaves out the hyperfine field of that order, which would split it.", "The remaining notes are on the crystal's structure and ground state.", "r²SCAN+U can choose the wrong magnetic order, or give one to a crystal that really has none."], "caution": "Some of these results are doubtful; see the notes after them.", "structure": {"cell": {"a": 10.147, "c": 8.129}, "sites": [["Ba", "3e", 0.3622, 0, 0], ["Ba", "3f", 0.3299, 0, 0.5], ["Ba", "6g", 0.027, 0.6942, 0.7525], ["Fe", "1a", 0, 0, 0], ["Fe", "2d", "1/3", "2/3", 0.2406], ["Rh", "2c", 0, 0, 0.3388], ["Rh", "2d", "1/3", "2/3", 0.577], ["Rh", "2d", "1/3", "2/3", 0.9002], ["O", "3f", 0.8446, 0, 0.5], ["O", "6g", 0.0079, 0.1539, 0.1772], ["O", "6g", 0.1687, 0.516, 0.7383], ["O", "6g", 0.19, 0.6801, 0.0615], ["O", "6g", 0.1905, 0.6772, 0.4166]], "relaxed_in": "r²SCAN+U (U = 2.5 eV on Fe)", "starting_structure": "a guess, made by putting other elements into another crystal's structure, and relaxing or resizing it with learned potentials"}, "values": {"sites": {"Ba1": {"Vzz_1e21_V_per_m2": 9.95, "asymmetry": 0.05, "isotope": "137Ba", "quadrupole_coupling_size_MHz": 56.8, "highest_NQR_line_MHz": 28.4}, "Ba2": {"Vzz_1e21_V_per_m2": 10.3, "asymmetry": 0.73, "isotope": "137Ba", "quadrupole_coupling_size_MHz": 59.0, "highest_NQR_line_MHz": 32.0}, "Ba3": {"Vzz_1e21_V_per_m2": 10.1, "asymmetry": 0.22, "isotope": "137Ba", "quadrupole_coupling_size_MHz": 57.7, "highest_NQR_line_MHz": 29.1}, "Fe1": {"Vzz_1e21_V_per_m2": -6.11, "asymmetry": 0.0}, "Fe2": {"Vzz_1e21_V_per_m2": -6.22, "asymmetry": 0.0}, "Rh1": {"Vzz_1e21_V_per_m2": 14.3, "asymmetry": 0.0}, "Rh2": {"Vzz_1e21_V_per_m2": 15.0, "asymmetry": 0.0}, "Rh3": {"Vzz_1e21_V_per_m2": 12.5, "asymmetry": 0.0}, "O1": {"Vzz_1e21_V_per_m2": -9.25, "asymmetry": 0.12, "Vzz_axis": "at right angles to c", "isotope": "17O", "quadrupole_coupling_size_MHz": 5.73, "highest_NQR_line_MHz": 1.71}, "O2": {"Vzz_1e21_V_per_m2": 7.04, "asymmetry": 0.94, "Vzz_axis": "towards a neighbouring Rh", "isotope": "17O", "quadrupole_coupling_size_MHz": 4.36, "highest_NQR_line_MHz": 1.16}, "O3": {"Vzz_1e21_V_per_m2": -9.37, "asymmetry": 0.09, "Vzz_axis": "at right angles to c", "isotope": "17O", "quadrupole_coupling_size_MHz": 5.8, "highest_NQR_line_MHz": 1.74}, "O4": {"Vzz_1e21_V_per_m2": 7.76, "asymmetry": 0.82, "Vzz_axis": "towards a neighbouring Rh", "isotope": "17O", "quadrupole_coupling_size_MHz": 4.8, "highest_NQR_line_MHz": 1.31}, "O5": {"Vzz_1e21_V_per_m2": 7.43, "asymmetry": 0.76, "Vzz_axis": "towards a neighbouring Rh", "isotope": "17O", "quadrupole_coupling_size_MHz": 4.6, "highest_NQR_line_MHz": 1.27}}}, "ground_state": {"method": "r²SCAN+U", "program": "dft", "energy_above_hull_meV_per_atom": 0, "magnetic_order": "ferrimagnetic", "kind_of_order_is_decided_in_this_method": false}, "notes_on_the_results": {"notes": ["By Löwdin's projections, O1's p orbital along the axis of Vzz holds 1.79 electrons, and the two across it 1.57 each on average; O3's p orbital along the axis of Vzz holds 1.79 electrons, and the two across it 1.57 each on average; O4's p orbital along the axis of Vzz holds 1.51 electrons, and the two across it 1.73 each on average. These counts move charge from anions to cations, so they compare only between sites with like neighbours, and to about 0.03 electron. In our tests such counts followed large changes of a gradient, but not always those of about 10%.", "Where the asymmetry is near 1, Vzz's sign and axis say little.", "The remaining notes are on the crystal's structure and ground state.", "The magnetic order is undecided, since the lowest states are too close to rank with confidence.", "The electrons with a U may settle in several states, and this is the lowest that a search found in this cell.", "The crystal has moments on Rh, which has no U, and in our tests on such compounds the gap in r²SCAN+U was typically a third of HSE06's.", "The ground state leaves out spin–orbit coupling, which is strong on Rh, and can change or remove the moments, and with them the order and any gap."]}, "run_times": {"this_property": ["r²SCAN+U single point with electric field gradients (48 atoms, 80 k-points, spin-polarised): 3.2 min on 16 vCPUs (AMD EPYC).", "r²SCAN+U single point (48 atoms, 80 k-points, spin-polarised): 3.5 min on 16 vCPUs (AMD EPYC).", "Together these used 1.8 vCPU-hours."]}}